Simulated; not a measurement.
{"formula": "ZnTe", "space_group": "P6_3mc", "property": "point defect", "of": {"defect": "Ho on Zn's site"}, "method": {"name": "r²SCAN+rVV10 supercell at one k-point, searched from several starting structures in PBEsol, corrected for its size, and set against HSE06's band edges, with the 4f electrons of Ho held in the core, as many as Ho³⁺ has", "program": "VASP 6.6.1, with our DFT code for the band edges and the permittivity, and pydefect 0.10.1 for the correction", "known_error": "This sort of defect wasn't checked systematically, but donors' levels deeper than 0.1 eV were 0.4 eV from measured ones on average, and anion vacancies' 0.6 eV; any level at which the 4f shell of Ho gains or loses an electron is missing, and so is any charge that needs one; formation energies were 0.5 eV off for Schottky and Frenkel pairs, nearly all in halides, and a like calculation of neutral oxygen vacancies was 0.8 eV off."}, "notes": ["Charges from +1 to −3 were calculated, in a supercell of 48 atoms whose images lie 11.1 Å apart. There, at one mean-value k-point, away from Γ, VASP relaxed 22 defect structures with PBEsol, and then, with r²SCAN+rVV10, the best at each charge that the defect held. A relaxation stops, often at its first step in the second functional, once it is predicted to gain under 4 meV more in the first or 8 meV in the second, and that gain is counted. One that runs out of steps may have up to 50 meV left. The size correction (after Kumagai and Oba) uses a static permittivity of 9.8 to 10.3 by axis.", "The remaining notes are on the crystal's structure and ground state.", "A real form can lie above another if it is made at high pressure or temperature. DFT can also misrank two forms, as r²SCAN puts rutile above anatase, and hcp Co above bcc.", "The gap in r²SCAN+rVV10 is typically 20 to 30% too narrow, by our tests.", "With spin–orbit coupling a gap in r²SCAN+rVV10 is usually too narrow, so it needn't be nearer the real one than the gap without."], "caution": "Some of these results are doubtful; see the notes after them.", "structure": {"cell": {"a": 4.288, "c": 7.065}, "sites": [["Zn", "2b", "1/3", "2/3", 0], ["Te", "2b", "1/3", "2/3", 0.3732]], "relaxed_in": "r²SCAN+rVV10", "starting_structure": "a measured one from the Crystallography Open Database"}, "values": {"host_band_gap_eV": 2.34, "stable_charges": [1, -1, -3], "transition_levels": [{"charges": "+1/-1", "above_valence_band_eV": 1.81, "below_conduction_band_eV": 0.53}, {"charges": "-1/-3", "above_valence_band_eV": 2.31, "below_conduction_band_eV": 0.04}], "formation_energy_with_fermi_level_at_valence_band_top_eV": {"+1": 0.59, "-1": 4.22, "-2": 6.74, "-3": 8.83}, "formation_energy_with_fermi_level_in_mid_gap_eV": 1.77, "growth_for_these_energies": {"favours_the_defect": "most", "chemical_potentials_from_elements_at_0_K_eV": {"Ho": -2.59, "Zn": -0.01}, "in_equilibrium_with": ["solid Ho₂Te₃ from the Materials Project", "solid HoZn₁₁ (structure by analogy)"]}, "capture_of_a_carrier": {"charge_before": -3, "captures": "hole", "zero_phonon_line_eV": 2.1, "relaxation_energy_eV": 0.43, "mean_phonon_energy_meV": 14, "huang_rhys_factor": 31.9, "classical_barrier_to_nonradiative_capture_eV": 1.61, "emission_peak_if_radiative_eV": 1.66, "emission_width_at_300_K_eV": 0.36}}, "ground_state": {"method": "r²SCAN+rVV10", "program": "our DFT code", "energy_above_hull_meV_per_atom": 6, "magnetic_order": "none"}, "notes_on_the_results": {"notes": ["Aligned by the mean electrostatic potential, HSE06's valence-band top lies 0.25 eV below r²SCAN+rVV10's, and its conduction-band bottom 0.22 eV above r²SCAN+rVV10's, whose gap is 1.88 eV with the supercell's settings. These values leave out spin–orbit coupling, which narrows the ground state's gap by 0.28 eV. Unless it is said below, a deep level stays put while those edges move, so its depth changes by that edge's shift.", "The level (+1/−1) takes more than one electron at once (negative U), and there the charge 0 lies 0.39 eV higher with its electron self-trapped (and its self-interaction taken out). The level (−1/−3) takes more than one electron at once (negative U), and there the charge −2 lies 0.21 eV higher.", "At a charge of +1, it has 4 Te at 2.88 to 2.92 Å, where Zn had 4 Te at 2.63 Å. At a charge of −1, it has 4 Te at 2.90 to 2.98 Å and 2 Zn at 3.01 to 3.04 Å, where Zn had 4 Te at 2.63 Å, and lies 0.3 Å off the site, and 2 Zn atoms have moved 1.2 Å towards the defect's site. At a charge of −3, it has 3 Zn at 2.78 to 3.14 Å and 4 Te at 2.89 to 3.04 Å, where Zn had 4 Te at 2.63 Å, and lies 0.6 Å off the site, and 2 Zn atoms have moved 1.6 to 1.9 Å towards the defect's site.", "At a charge of −3 the defect can capture a hole from the valence-band top, which frees 2.10 eV. The atoms then move, by 6.3 amu^½ Å in mass-weighted distance, and give 0.43 eV to phonons, so the emission peaks at 1.66 eV. Of that relaxation, 0.05 eV is the correction for the cell's size, mostly for the ions' polarisation beyond it. The motion and its forces are only those within the cell. By the forces that set off that motion, the phonons' mean energy is 14 meV, and so the Huang–Rhys factor is 32. That makes the band 0.18 eV wide at half its height in the cold, and 0.36 eV at 300 K. The two states' parabolas cross 1.6 eV up, which is the classical barrier to capture without light. Any error in HSE06's gap passes into these energies. This capture is at the level (−2/−3), 2.10 eV above the valence-band top and 0.25 eV below the conduction-band bottom. That isn't among the levels above, since the state at a charge of −2 misses being stable by 0.21 eV where it comes nearest. In that state, with one unpaired electron and 61% of the atoms' spin on one Ho and one Zn, it has 4 Te at 2.93 to 3.03 Å and 3 Zn at 2.98 to 3.08 Å, where Zn had 4 Te at 2.63 Å, and lies 0.6 Å off the site, and 2 Zn atoms have moved 1.3 to 1.5 Å towards the defect's site. Stiff modes rule the phonons' mean energy, so the Huang–Rhys factor is a lower bound. This isn't the light of a transition within Ho's own d or f shells, which wasn't calculated. In our tests in GaN, this method's emission peaks were 0.15 to 0.9 eV too low.", "The 4f electrons of Ho are held in the core, so any band edge, level or trapping that they would bring is left out. That near the conduction-band bottom, and at so high a charge, (−1/−3) may not lie in the gap at all, given the error of the correction for the cell's size.", "With the Fermi level at the valence-band top, the formation energy is 2.80 eV at a charge of 0. By these runs that charge is never stable.", "The level (−1/−3) lies inside r²SCAN's own conduction band, and would leave the gap if it moved with that edge to HSE06's. This Ho has its usual valence at a charge of +1, so at −1 and −3 the last electrons may be trapped on the host's atoms beside it. Only the nearest neighbours are listed, so longer bonds may be left out.", "The remaining notes are on the crystal's structure and ground state.", "The crystal lies 6 meV per atom above another structure of this formula, a measured one (COD 1540181) in space group F-43m."]}, "run_times": {"this_property": ["Our DFT code, r²SCAN single point, 2 runs (4 atoms): 5 s (108 k-points) and 8 s (486 k-points) on 4 vCPUs (AMD EPYC).", "Our DFT code, r²SCAN single point with band energies, 3 runs (4 atoms): from 5 s (108 k-points, bands at 3 k-points) to 9 s (108 k-points, bands at 64 k-points) on 4 vCPUs (AMD EPYC), summing to 21 s.", "Our DFT code, HSE06 single point with band energies (4 atoms, 108 k-points, bands at 2 k-points): 36 s on 16 vCPUs (AMD EPYC).", "Our DFT code, r²SCAN DFPT Γ-point phonons, permittivity and Born charges with their ground state (4 atoms, 196 k-points, 600-point k-mesh for the density and further k-points of its own for the field's response): 79 s on 4 vCPUs (AMD EPYC).", "pydefect, finite-size charge corrections, 31 runs: 2 to 3 s each on 4 vCPUs (AMD EPYC), summing to 82 s.", "Its runs, timed or not, include those on the perfect crystal, and any on an element, but not those behind its hull of competing phases."]}}